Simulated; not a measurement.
{"formula": "Pb4CdF10", "space_group": "R-3m", "property": "spin–orbit splittings at the band edges", "method": {"name": "r²SCAN with spin–orbit coupling", "program": "dft", "known_error": "In our tests on 11 semiconductors with no atom heavier than tellurium, r²SCAN's split-off energies were typically 5% under the measured ones (in Carrier and Wei, arXiv:cond-mat/0403409), while its gaps are usually too narrow, and its spin splittings have had only one test against measurement (Sakano et al., arXiv:1205.3005)."}, "notes": ["The bands, and so the gap, were made self-consistent with spin–orbit coupling, with no atom moved.", "The crystal has an inversion, which with time reversal keeps every level twofold, so no band's spins are split.", "Coordinates of k are in the reciprocal axes of the conventional cell.", "The remaining notes are on the crystal's structure and ground state.", "Without spin–orbit coupling, the gap in r²SCAN of a halide of Tl or Pb is typically about 10% too narrow.", "With spin–orbit coupling a gap in r²SCAN is usually too narrow, so it needn't be nearer the real one than the gap without."], "structure": {"cell": {"a": 4.127, "c": 50.152}, "sites": [["Pb", "6c", 0, 0, 0.2012], ["Pb", "6c", 0, 0, 0.3958], ["Cd", "3a", 0, 0, 0], ["F", "6c", 0, 0, 0.0444], ["F", "6c", 0, 0, 0.1501], ["F", "6c", 0, 0, 0.2535], ["F", "6c", 0, 0, 0.3463], ["F", "6c", 0, 0, 0.448]], "relaxed_in": "r²SCAN", "starting_structure": "a calculated one from the Alexandria database"}, "values": {"r²SCAN_gap_without_the_coupling_eV": 4.17, "r²SCAN_gap_with_the_coupling_eV": 4.05, "valence_top_at": "near k = (0.29, 0.28, 0.47)", "conduction_bottom_at": "zone-boundary point k = (0, 0, 1.5)", "valence_spin_splitting_meV": 0, "valence_spin_splitting_coefficient_α_eV_Å": 0, "conduction_spin_splitting_meV": 0, "conduction_spin_splitting_coefficient_α_eV_Å": 0}, "ground_state": {"method": "r²SCAN", "program": "dft", "energy_above_hull_meV_per_atom": 13, "magnetic_order": "none"}, "notes_on_the_results": {"notes": ["Without the coupling, neither edge is a threefold level that lies clear of the other bands, so no split-off energy is given."]}, "run_times": {"this_property": ["r²SCAN+SOC single point with band energies (15 atoms, 49 k-points, with a search for the band edges over many further k-points): 16 s on 16 vCPUs (Intel Xeon)."]}}